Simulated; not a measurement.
{"formula": "BaAu2GeSe2S2", "space_group": "C2", "property": "Bader charges", "method": {"name": "r²SCAN+rVV10, with Bader's analysis of the density", "program": "our DFT code", "known_error": "In our tests on over 100 crystals, our DFT code's and VASP's mean charges of an element differed by 0.01 e in the median, and by about 0.3 e at most, in perchlorates, where our DFT code's match a calculation with all the electrons."}, "notes": ["Sites are numbered by element in the order of the structure's list, and are given only where an element's atoms differ by 0.05 e or more.", "A Bader charge is not an oxidation state: in a salt it's usually smaller, and in an alloy it also counts how the atoms share the space.", "Our own script averages the atoms' charges, and gives any maximum of the density on a bond between two like atoms of a non-metal or metalloid to those atoms.", "The values leave out spin–orbit coupling."], "caution": "The crystal's structure or ground state is in some doubt; see the notes after the results.", "values": {"mean_charges_e": {"Ba": 1.55, "Au": 0.02, "Ge": 1.2, "Se": -0.61, "S": -0.79}, "charges_of_unlike_sites_e": {"Au1": 0.08, "Au2": -0.04}, "mean_basin_volumes_Å3": {"Ba": 28.4, "Au": 26.6, "Ge": 14.0, "Se": 29.6, "S": 27.1}}, "structure": {"cell": {"a": 10.112, "b": 8.171, "c": 6.518, "beta": 129.05}, "sites": [["Ba", "2a", 0, 0, 0], ["Au", "2b", 0, 0.325, 0.5], ["Au", "2b", 0, 0.6818, 0.5], ["Ge", "2a", 0, 0.4899, 0], ["Se", "4c", 0.1812, 0.6623, 0.3743], ["S", "4c", 0.164, 0.3319, 0.96]], "relaxed_in": "r²SCAN+rVV10", "starting_structure": "a calculated one from the Open Quantum Materials Database"}, "ground_state": {"method": "r²SCAN+rVV10", "program": "our DFT code", "energy_above_hull_meV_per_atom": 30, "magnetic_order": "none"}, "notes_on_the_results": {"notes": ["The remaining notes are on the crystal's structure and ground state.", "At its size, the gap in r²SCAN+rVV10 is typically 20 to 40% too narrow, by our tests, and can be under half the real one."]}, "run_times": {"this_property": ["Our DFT code, r²SCAN+rVV10 single point with Bader charges (8 atoms, 192 k-points): 37 s on 4 vCPUs (AMD EPYC)."]}}